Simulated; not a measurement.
{"formula": "Ra2MnBr6", "space_group": "P2_1/c", "property": "refractive index and optical absorption", "method": {"name": "r²SCAN+U+rVV10 by independent particles, moved to HSE06's gap, without excitons, local fields, phonons or spin–orbit coupling", "program": "dft", "known_error": "We have no test on magnets, and in our tests on 54 other crystals with direct gaps over 1.2 eV, it missed the refractive index measured below the gap by 3% on average."}, "notes": ["In a magnet one shift for all transitions is crude, and those within an ion's own shell, which colour many such crystals, are missing.", "Spin–orbit coupling, which is left out, narrows the band gap by an estimated 0.05 eV, and may move the onsets by as much.", "The onsets share the error of HSE06's gap. We have no test on such salts of divalent manganese, and in our tests on ten ionic halides without moments, to which it gave 4 to 6 eV, HSE06 was 1.1 to 2.6 eV narrower than the measured band gap.", "Coordinates of k are in the reciprocal axes of the conventional cell.", "The remaining notes are on the crystal's structure and ground state.", "Nearly all the compounds of Ra from which the hull is built are copies of like elements' compounds, so a missing competing phase is likelier than usual.", "In our tests on five chlorides and bromides, the gap in r²SCAN with a U was up to 1.5 eV too narrow.", "r²SCAN+U+rVV10 can choose the wrong magnetic order, or give one to a crystal that really has none."], "values": {"refractive_index_at_long_wavelengths": 1.87, "electronic_permittivity": 3.48, "refractive_index_at_589_nm": 1.9, "refractive_index_at_589_nm_by_polarisation": {"at 15° from a": 1.89, "along b": 1.91, "at 20° from c": 1.91}, "birefringence_at_long_wavelengths": 0.018, "birefringence_at_589_nm": 0.019, "abbe_number": 34, "onset_of_direct_absorption_at_1_per_μm_eV": 5.1, "onset_above_band_gap_eV": 0.28, "onset_of_direct_absorption_at_10_per_μm_eV": 5.77, "direct_absorption_at_589_nm_per_μm": 0, "efficiency_of_an_ideal_solar_cell_0.5_μm_thick_by_direct_absorption_percent": 0.0}, "structure": {"cell": {"a": 7.03, "b": 8.354, "c": 12.628, "beta": 125.24}, "sites": [["Ra", "4e", 0.1992, 0.0994, 0.7423], ["Mn", "2a", 0, 0, 0], ["Br", "4e", 0.1253, 0.2082, 0.4567], ["Br", "4e", 0.2788, 0.6696, 0.4589], ["Br", "4e", 0.3328, 0.0138, 0.2528]], "relaxed_in": "r²SCAN+U+rVV10 (U = 1.7 eV on Mn)", "starting_structure": "a guess, made by putting other elements into another crystal's structure, with its cell estimated from like compounds, by learned potentials and a fit to DFT's volumes"}, "ground_state": {"method": "r²SCAN+U+rVV10", "program": "dft", "energy_above_hull_meV_per_atom": 6, "magnetic_order": "antiferromagnetic"}, "notes_on_the_results": {"notes": ["Every transition is moved up by 0.69 eV, which makes the least direct gap 4.83 eV, as in HSE06. That is also its band gap, to within 0.02 eV.", "The transition across r²SCAN+U+rVV10's least direct gap, at the zone-boundary point k = (0.5, 0, −1), is forbidden or nearly so: its Kane energy 2|p|²/m is under 0.01 eV. The first transition at that point whose mean Kane energy is 1 eV or more lies 1.42 eV higher.", "The polarisations' onsets lie close together: their spread, from where one reaches 1 per μm to where all do, is 0.03 eV.", "Up to 12 eV, the mean ε₂, smoothed by 0.1 eV, has a peak of 6.3 at 8.0 eV.", "The remaining notes are on the crystal's structure and ground state.", "The spins lie 7.0 Å or more apart and hardly couple, so they would be paramagnetic at all but the lowest temperatures."]}, "run_times": {"this_property": ["HSE06 single point with band energies (18 atoms, 8 k-points, bands at 3 k-points, spin-polarised): 51 s on 32 vCPUs (Intel Xeon).", "r²SCAN+U+rVV10 single point with independent-particle optics, 2 runs (18 atoms, 72 k-points, spin-polarised): 2.0 min (1 k-point for the optics, 79 empty bands) and 85 min (134 empty bands, k·p interpolation between the k-points) on 16 vCPUs.", "Together these used 24 vCPU-hours."]}}